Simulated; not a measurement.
{"formula": "Rh2IrPt", "space_group": "Pmmm", "property": "optical response and colour of a metal", "method": {"name": "r²SCAN", "program": "dft", "known_error": "In our tests on 21 metals, its reflectance near 633 nm missed the measured one by 4 percentage points in the median, but by 19 to 28 in copper, TiN and AuAl₂, and in an earlier test by 38 in VN."}, "notes": ["The spectrum is that of independent particles, without local fields or spin–orbit coupling. The free electrons' damping isn't calculated, but taken as 0.1 eV. The transitions between bands are smeared by 0.1 eV, and their lifetimes, which would smooth peaks and dips, are left out.", "A reflectance is a flat surface's at normal incidence, and the colour is that of its mirror reflection in daylight. They and ε are means over polarisations. The film is free-standing and has that mean ε, and the sunlight is AM1.5G. The sphere is far smaller than the wavelength, and a value for a range is a mean over photon energy.", "The lowest plasmon is taken as the first energy at which ε₁ rises through zero with an ε₂ under 2, or under 5 if that zero is sharp."], "structure": {"cell": {"a": 2.716, "b": 3.838, "c": 5.451}, "sites": [["Rh", "2q", 0, 0, 0.2425], ["Ir", "1f", 0.5, 0.5, 0], ["Pt", "1h", 0.5, 0.5, 0.5]], "relaxed_in": "r²SCAN", "starting_structure": "a calculated one from the Alexandria database"}, "values": {"unscreened_plasma_energy_of_free_electrons_eV": 7.96, "least_unscreened_plasma_energy_over_polarisations_eV": 7.2, "polarisation_of_plasmon_and_onset": "along c", "lowest_plasmon_eV": null, "interband_onset_eV": null, "reflectance_percent": {"450 nm": 77, "550 nm": 80, "633 nm": 80, "650 nm": 81}, "permittivity_at_633_nm": {"ε1": -32, "ε2": 31}, "interband_ε2": {"0.5 eV": 319, "0.75 eV": 126, "1 eV": 71, "1.25 eV": 54, "1.5 eV": 43, "2 eV": 30, "3 eV": 14, "5 eV": 4.0}, "plasmonic_quality_−ε1/ε2_at_633_nm": 1.0, "colour_CIELAB": {"L*": 91, "a*": -1, "b*": 2, "C*": 2}, "sunlight_absorbed_by_an_opaque_piece_percent": 17, "daylight_through_a_10_nm_film_percent": 10, "width_of_hyperbolic_range_eV": 0.0, "absorption_of_a_small_sphere_in_water_um2_per_um3": {"400 to 700 nm": 6.7, "700 to 1350 nm": 1.4}, "mean_interband_ε2_from_800_to_2500_nm": 105}, "ground_state": {"method": "r²SCAN", "program": "dft", "energy_above_hull_meV_per_atom": 19, "magnetic_order": "none"}, "notes_on_the_results": {"notes": ["The free electrons' plasma energy is 7.96 eV (8.2 along a, 7.2 along b and 8.5 along c). The plasmon is given for light polarised along c, where the crystal conducts best. That polarisation's ε₁ first rises through zero at 8.72 eV, but with an ε₂ of 2.4 that is too damped to count as a plasmon. With such a loss a zero counts only if its width is under a fifth of its energy, and this one's width is 4.46 eV. That polarisation has no plasmon up to 24 eV.", "For light polarised along c, the ε₂ of the transitions between bands is already over 1 at 0.3 eV, the lowest energy that is looked at, so no onset is given.", "The absorption of a small sphere of it in water has no strong, clear peak between 0.5 and 5 eV, but rises to 87 μm² per μm³ by 5 eV. The sphere's plasmon needs ε₁ near −3.5 and a small ε₂.", "The remaining notes are on the crystal's structure and ground state.", "The crystal lies 19 meV per atom above another structure of this formula, one from our own calculations in space group P4/mmm."]}, "run_times": {"this_property": ["r²SCAN single point with independent-particle optics (4 atoms, 1,008 k-points, 504-point k-mesh for the optics, 76 bands, k·p interpolation between the k-points): 1.8 min on 4 vCPUs (Intel Xeon)."]}}